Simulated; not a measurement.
{"formula": "Cu2HfSeS2", "space_group": "C2/m", "property": "Seebeck coefficient against doping and temperature", "of": {"carriers": "electrons"}, "method": {"name": "Boltzmann equation at a constant relaxation time, on HSE06's bands with spin–orbit coupling, as our own script fitted them to its levels and r²SCAN's", "program": "The DFT code and BoltzTraP2 26.3.1", "known_error": "In our tests on 16 doped crystals with gaps under 1 eV in r²SCAN, it missed 66 measured coefficients by 20 μV/K in the median, and nine in ten by under 70."}, "notes": ["BoltzTraP2 interpolated the bands from 298 k-points that symmetry leaves distinct, and misses further points near the edges by about 3 meV.", "Each mass is that of one parabolic band with as many electrons and the same conductivity or Seebeck coefficient.", "While one sign of carrier conducts, the coefficient depends on how the relaxation time changes with energy, and not on its length. The second set of values has scattering in proportion to the density of states, which in doped crystals missed measurements by more, nearly always falling short, and sometimes had the wrong sign.", "Doping only moves the Fermi level in the static crystal's bands, which is crude at 10²¹ per cm³. Phonon drag and polarons are left out, and whether the crystal can be so doped or so heated isn't calculated.", "The remaining notes are on the crystal's structure and ground state.", "r²SCAN puts Cu's and Ag's filled d levels too high, so such a compound's gap is typically 0.6 to 1.1 eV too narrow, and can close."], "caution": "Some of these results are doubtful; see the notes after them.", "values": {"net_doping_per_cm3": [1e+18, 1e+19, 1e+20, 1e+21], "seebeck_coefficient_microvolt_per_K": {"300 K": [-486, -291, -123, -21], "600 K": [-587, -390, -203, -45], "900 K": [-638, -440, -247, -72]}, "seebeck_coefficient_with_scattering_by_density_of_states_microvolt_per_K": {"300 K": [-429, -237, -76, -29], "600 K": [-522, -326, -144, -42], "900 K": [-580, -383, -195, -51]}, "seebeck_coefficient_by_axis_microvolt_per_K": {"best conducting": {"300 K": [-488, -293, -127, -28], "600 K": [-596, -399, -213, -53], "900 K": [-649, -451, -257, -76]}, "second": {"300 K": [-484, -289, -120, 14], "600 K": [-573, -375, -186, -11], "900 K": [-613, -416, -220, -44]}, "third": {"300 K": [-474, -279, -104, 10], "600 K": [-552, -354, -163, -6], "900 K": [-596, -399, -204, -64]}}, "conductivity_over_relaxation_time_1e18_per_ohm_m_s": {"300 K": [0.039, 0.39, 3.8, 30], "600 K": [0.037, 0.37, 3.6, 28], "900 K": [0.035, 0.34, 3.4, 27]}, "conductivity_over_relaxation_time_by_axis_1e18_per_ohm_m_s": {"best conducting": {"300 K": [0.078, 0.78, 7.7, 75], "600 K": [0.077, 0.77, 7.7, 71], "900 K": [0.076, 0.76, 7.5, 66]}, "second": {"300 K": [0.026, 0.26, 2.5, 12], "600 K": [0.024, 0.23, 2.2, 11], "900 K": [0.02, 0.2, 1.9, 10]}, "third": {"300 K": [0.013, 0.13, 1.1, 3.5], "600 K": [0.01, 0.1, 0.91, 3.3], "900 K": [0.0079, 0.079, 0.72, 3.3]}}, "undoped_seebeck_coefficient_microvolt_per_K": {"900 K": -10}, "undoped_seebeck_coefficient_with_scattering_by_density_of_states_microvolt_per_K": {"900 K": 4}, "undoped_seebeck_coefficient_by_axis_microvolt_per_K": {"best conducting": {"900 K": -162}, "second": {"900 K": 288}, "third": {"900 K": 230}}, "undoped_conductivity_over_relaxation_time_1e18_per_ohm_m_s": {"900 K": 0.00065}, "undoped_conductivity_over_relaxation_time_by_axis_1e18_per_ohm_m_s": {"best conducting": {"900 K": 0.0013}, "second": {"900 K": 0.00043}, "third": {"900 K": 0.00026}}, "undoped_carriers_of_each_sign_per_cm3": {"900 K": 9600000000000000.0}, "fermi_level_above_the_conduction_band_bottom_eV": {"300 K": [-0.08, -0.02, 0.07, 0.31], "600 K": [-0.22, -0.1, 0.04, 0.31], "900 K": [-0.38, -0.2, -0.01, 0.3]}, "conductivity_mass_in_electron_masses": {"300 K": [0.73, 0.73, 0.75, 0.94], "600 K": [0.76, 0.76, 0.78, 0.99], "900 K": [0.82, 0.82, 0.84, 1.1]}, "seebeck_mass_in_electron_masses": {"300 K": [0.94, 0.95, 1.0, 0.69], "600 K": [1.0, 1.0, 1.1, 0.76], "900 K": [1.0, 1.0, 1.0, 0.82]}, "highest_power_factor_over_relaxation_time_1e10_W_per_m_K2_s": {"300 K": 6.7, "600 K": 17, "900 K": 25}, "doping_at_that_power_factor_per_cm3": {"300 K": 3e+20, "600 K": 2e+20, "900 K": 3e+20}, "seebeck_coefficient_at_that_power_factor_microvolt_per_K": {"300 K": -75, "600 K": -141, "900 K": -164}, "with_a_coefficient_of_at_least_100_microvolt_per_K": {"highest_power_factor_over_relaxation_time_1e10_W_per_m_K2_s": {"300 K": 6.0}, "doping_at_that_power_factor_per_cm3": {"300 K": 2e+20}, "seebeck_coefficient_at_that_power_factor_microvolt_per_K": {"300 K": -101}}, "gap_of_these_bands_eV": 1.48}, "structure": {"cell": {"a": 18.718, "b": 3.78, "c": 6.798, "beta": 97.67}, "sites": [["Cu", "4i", 0.0428, 0, 0.1708], ["Cu", "4i", 0.294, 0, 0.5576], ["Hf", "4i", 0.3556, 0, 0.9584], ["Se", "4i", 0.2466, 0, 0.215], ["S", "4i", 0.0828, 0, 0.8499], ["S", "4i", 0.4147, 0, 0.6624]], "relaxed_in": "r²SCAN", "starting_structure": "a calculated one from the Open Quantum Materials Database"}, "ground_state": {"method": "r²SCAN", "program": "dft", "energy_above_hull_meV_per_atom": 18, "magnetic_order": "none"}, "notes_on_the_results": {"notes": ["The bands are r²SCAN's, corrected by a fit to HSE06's own levels at 63 k-points. Near the edges the fit misses a point that is left out of it by about 18 meV, on average.", "The bands have a gap of 1.48 eV, against a gap of 0.90 eV in r²SCAN with spin–orbit coupling.", "Within 0.3 eV of their bottom, the conduction bands have minima at the zone-boundary point k = (0, 0, 0.5) (one valley). Here k is in the reciprocal axes of the conventional cell. Near the valence band's top the fit misses one of HSE06's own levels by 71 meV. Valleys with a barrier of under 15 meV between them count as one.", "The undoped values hang on the gap, and the coefficient above all on the assumption that electrons and holes have the same relaxation time. At 900 K the two sets disagree even in its sign, so the bands alone don't settle it. At 900 K they hold only for a perfect crystal, since a real one's defects can outnumber so few carriers. At 300 and 600 K the gap is too wide for the sums to give them.", "The values without an axis are for grains of all orientations side by side. In so low a symmetry the axes are the conductivity's principal ones, which are found anew at each doping and temperature. It can conduct under 5% as well along the third as it does at best, so the coefficient there is of little use, and a few carriers of the other sign can set it.", "The highest power factor is sought among the dopings of 10¹⁷ to 10²¹ per cm³ that give the coefficient the carriers' own sign, and leave the Fermi level within 0.5 eV of the gap. At 300 K its coefficient is under 100 μV/K in size, so the carriers' own conduction of heat would leave a poor thermoelectric."]}, "run_times": {"this_property": ["r²SCAN+SOC single point with band energies, 8 runs (12 atoms, 100 k-points): from 21 s (bands at 13 k-points) to 2.2 min (bands at 75 k-points) on 16 vCPUs (Intel Xeon), summing to 7.2 min.", "Gaussian-process model of a hybrid's correction to the bands, 5 runs: 1 to 3 s each on 4 vCPUs (Intel Xeon), summing to 10 s.", "HSE06+SOC single point with band energies, 8 runs (12 atoms, 25 k-points, light settings): from 85 s (bands at 6 k-points) to 2.6 min (bands at 9 k-points) on 32 vCPUs (Intel Xeon), summing to 16 min.", "BoltzTraP2, band interpolation and Boltzmann transport (12 atoms, 9 bands, 298 irreducible k-points): 5 s on 4 vCPUs (Intel Xeon).", "BoltzTraP2, band interpolation and search for valleys (12 atoms, 9 bands, 298 irreducible k-points): 3 s on 4 vCPUs (Intel Xeon).", "Together these used 11 vCPU-hours."]}}